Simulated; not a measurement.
{"formula": "Mn3FeCr8O16", "space_group": "Cm", "property": "relaxed structure and formation energy", "method": {"name": "r²SCAN+U (U = 1.7 eV on Mn, 2.5 eV on Fe and 1 eV on Cr)", "program": "dft", "known_error": "On oxides and halides with a U in our tests, it missed measured formation enthalpies by 0.03 eV per atom and volumes by 1% on average. Its competing phases and elements may have used any of our builds. Put on one zero, their energies agreed within 0.13 meV per atom in nine of ten, but about one magnetic run in fifty ended in another state."}, "notes": ["A learned potential took the relaxation's first steps, and DFT finished it. No distortion of lower symmetry was looked for, except any that an order of spins or orbitals brings, so the crystal may be unstable against one.", "The hull is built from a list of measured and predicted phases of these elements, in the same method. Most of those were relaxed by a learned potential and then loosely by DFT, which in a few left the potential's cell as it was.", "The energies of the metals with a U, and of O₂, F₂ and Cl₂, each have a shift that is fitted to measured formation enthalpies.", "A label such as Mn1 counts that element's sites, in the structure's order.", "The formation energy is relative to Mn's fitted energy, Fe's fitted energy, Cr's fitted energy and O₂'s fitted energy.", "Our list of phases has no other structure of this formula, so none was compared.", "In our tests on oxides, the gap in r²SCAN with a U missed measured ones by 0.5 eV on average, and was about as often too wide as too narrow.", "r²SCAN+U can choose the wrong magnetic order, or give one to a crystal that really has none.", "With a U, an order of the d orbitals can distort a crystal far more than it really does."], "caution": "Some of these results are doubtful; see the notes after them.", "structure": {"cell": {"a": 10.354, "b": 5.954, "c": 10.354, "beta": 109.79}, "sites": [["Mn", "2a", 0, 0, 0], ["Mn", "2a", 0.1251, 0, 0.3753], ["Mn", "2a", 0.5012, 0, 0.4999], ["Fe", "2a", 0.6261, 0, 0.8747], ["Cr", "2a", 0.0641, 0, 0.6878], ["Cr", "2a", 0.313, 0, 0.9376], ["Cr", "2a", 0.5621, 0, 0.1872], ["Cr", "2a", 0.8131, 0, 0.4374], ["Cr", "4b", 0.3117, 0.2502, 0.1865], ["Cr", "4b", 0.3146, 0.2502, 0.6883], ["O", "2a", 0.1959, 0, 0.5845], ["O", "2a", 0.2084, 0, 0.0682], ["O", "2a", 0.4195, 0, 0.808], ["O", "2a", 0.4307, 0, 0.291], ["O", "2a", 0.6922, 0, 0.0812], ["O", "2a", 0.7101, 0, 0.5694], ["O", "2a", 0.9161, 0, 0.3052], ["O", "2a", 0.9328, 0, 0.7916], ["O", "4b", 0.1947, 0.2777, 0.3049], ["O", "4b", 0.1959, 0.2253, 0.8056], ["O", "4b", 0.43, 0.2226, 0.0698], ["O", "4b", 0.4314, 0.2777, 0.5699]], "relaxed_in": "r²SCAN+U (U = 1.7 eV on Mn, 2.5 eV on Fe and 1 eV on Cr)", "before_relaxation": {"source": "a guess, made by putting other elements into another crystal's structure, and relaxing or resizing it with learned potentials", "space_group": "R3m", "cell": {"a": 5.965, "c": 29.196}, "sites": [["Mn", "3a", 0, 0, 0], ["Mn", "3a", 0, 0, 0.125], ["Mn", "3a", 0, 0, 0.4995], ["Fe", "3a", 0, 0, 0.6243], ["Cr", "3a", 0, 0, 0.3122], ["Cr", "3a", 0, 0, 0.8122], ["Cr", "9b", 0.1664, 0.8336, 0.8959], ["Cr", "9b", 0.1669, 0.8331, 0.3951], ["O", "3a", 0, 0, 0.1944], ["O", "3a", 0, 0, 0.4301], ["O", "3a", 0, 0, 0.6927], ["O", "3a", 0, 0, 0.9307], ["O", "9b", 0.1487, 0.8513, 0.7681], ["O", "9b", 0.1508, 0.8492, 0.2687], ["O", "9b", 0.1848, 0.8152, 0.0226], ["O", "9b", 0.1847, 0.8153, 0.5229]]}}, "values": {"formation_energy_eV_per_atom": -2.294, "energy_above_hull_meV_per_atom": 0, "band_gap_eV": 2.13, "density_g_per_cm3": 4.94, "volume_Å3_per_atom": 10.73, "magnetic_order": "ferrimagnetic", "kind_of_order_is_decided_in_this_method": true, "net_moment_μB_per_formula_unit": 5.0, "dimensions_of_bonding": 3, "is_polar": true, "nearest_neighbours_Å": {"Cr–O": 1.99, "Fe–O": 2.01, "Mn–O": 2.03}, "neighbours": {"Mn1, Mn2 and Mn3": "4 O at 2.03 to 2.04 Å [MnO₄ tetrahedron]", "Fe": "4 O (2 at 2.01 and 2 at 2.02 Å) [FeO₄ tetrahedron]", "Cr1, Cr2, Cr3, Cr4, Cr5 and Cr6": "6 O at 1.99 to 2.01 Å [CrO₆ octahedron, angles 83 to 97°]", "O1, O2, O4, O6, O7, O8, O9, O11 and O12": "3 Cr at 1.99 to 2.00 Å and 1 Mn at 2.03 to 2.04 Å", "O3, O5 and O10": "3 Cr at 2.00 to 2.01 Å and 1 Fe at 2.01 to 2.02 Å"}, "shortest_distances_of_other_pairs_Å": {"Cr–Cr": 2.97, "Mn–Cr": 3.48, "Fe–Cr": 3.48, "Mn–Fe": 3.64, "Mn–Mn": 3.65}, "lowest_mixture_of_other_formulas": [{"formula": "MnCr2O4", "space_group": "Fd-3m", "share_of_atoms": 0.75, "formation_energy_eV_per_atom": -2.337, "structure_is_from": "the Materials Project"}, {"formula": "FeCr2O4", "space_group": "I4_1/amd", "share_of_atoms": 0.25, "formation_energy_eV_per_atom": -2.165}], "energy_above_that_mixture_meV_per_atom": 0}, "notes_on_the_results": {"notes": ["The crystal's structure is within 0.1 Å of space group R3m.", "The crystal's relaxation began in space group R3m with 28 atoms in the primitive cell, and didn't keep that symmetry.", "Through its 4 O, each Mn shares corners with 12 Cr. Through its 4 O, Fe shares corners with 12 Cr. Through its 6 O, each Cr shares edges with 6 Cr, and corners with 3 to 6 Mn and 0 to 3 Fe.", "Occupations of the d shells' natural orbitals, out of 1 for each spin, with U = 1 eV on Cr and 2.5 eV on Fe and 1.7 eV on Mn: Mn1, majority 1.00, 0.99, 0.98 × 3 and minority 0.08 × 3, 0.03 × 2; Mn2, majority 1.00 × 2, 0.98 × 3 and minority 0.08 × 3, 0.03 × 2; Mn3, majority 1.00 × 2, 0.98 × 3 and minority 0.08 × 3, 0.03 × 2; Fe, majority 1.00, 0.99 × 4 and minority 0.98, 0.10, 0.09, 0.07, 0.04. Other sites are left out.", "The electrons with a U may settle in several states, and this is the lowest that a search found in this cell. The orbitals with a U have less symmetry than the starting structure, and the atoms were free to follow.", "Whether the band gap is direct is left open, since the calculated cell is nearly 2 copies of a smaller one, whose bands it folds together."]}, "run_times": {"relaxation_and_ground_state": ["The learned potential PET-OMat, first guess at the structure, which DFT may not use (28 atoms): 10 s on 4 vCPUs (AMD EPYC).", "r²SCAN+U single point, 2 runs (28 atoms, 32 k-points, spin-polarised): 1.7 to 3.4 min each on 4 vCPUs (AMD EPYC).", "r²SCAN+U search for the lowest filling of the orbitals, 3 runs (28 atoms, spin-polarised, light settings): from 71 s (15 k-points) to 21 min (16 k-points) on 4 vCPUs (AMD EPYC), summing to 26 min.", "r²SCAN+U single point, 61 runs (spin-polarised): from 10 s (28 atoms, 32 k-points, light settings) to 2.1 min (56 atoms, 80 k-points) on 16 vCPUs (AMD EPYC), summing to 20 min.", "r²SCAN+U single point, 3 runs (28 atoms, spin-polarised): from 30 s (24 k-points, light settings) to 76 s (32 k-points) on 4 vCPUs (AMD EPYC), summing to 2.4 min.", "r²SCAN+U relaxation, 9 runs (spin-polarised): from 30 s (28 atoms, 32 k-points, 5 steps) to 1.7 min (28 atoms, 160 k-points, 2 steps) on 16 vCPUs (AMD EPYC), summing to 6.8 min.", "r²SCAN+U single point with band energies, 2 runs (28 atoms, 160 k-points, spin-polarised): 74 s (bands at 26 k-points) and 82 s (bands at 81 k-points) on 16 vCPUs (AMD EPYC).", "Together these used 10 vCPU-hours."]}}